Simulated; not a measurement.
{"formula": "C10H14N3NaO5S", "space_group": "P-1", "property": "band gap", "method": {"name": "HSE06, without phonons or spin–orbit coupling, but for the values that name the coupling", "program": "dft", "known_error": "In our tests on 150 semiconductors to which it gave 1 to 4 eV, HSE06 missed the measured gap by 0.3 eV on average, and was up to about 1 eV too narrow in ionic ones."}, "notes": ["Coordinates of k are in the reciprocal axes of the conventional cell."], "structure": {"cell": {"a": 6.65, "b": 7.453, "c": 13.96, "alpha": 97.75, "beta": 93.67, "gamma": 112.21}, "sites": [["Na", "1a", 0, 0, 0], ["Na", "1c", 0, 0.5, 0], ["C", "2i", 0.0904, 0.2943, 0.4868], ["C", "2i", 0.1115, 0.156, 0.6394], ["C", "2i", 0.1714, 0.343, 0.4011], ["C", "2i", 0.192, 0.2127, 0.5496], ["C", "2i", 0.2637, 0.823, 0.2013], ["C", "2i", 0.294, 0.5536, 0.8187], ["C", "2i", 0.3599, 0.3149, 0.3763], ["C", "2i", 0.375, 0.1797, 0.5221], ["C", "2i", 0.3722, 0.6485, 0.731], ["C", "2i", 0.46, 0.2306, 0.437], ["O", "2i", 0.1367, 0.9463, 0.8503], ["O", "2i", 0.1352, 0.5819, 0.851], ["O", "2i", 0.2302, 0.3313, 0.0159], ["O", "2i", 0.3872, 0.4507, 0.8511], ["O", "2i", 0.4327, 0.3731, 0.2928], ["N", "2i", 0.0477, 0.8062, 0.3282], ["N", "2i", 0.1097, 0.8704, 0.2438], ["N", "2i", 0.3586, 0.7265, 0.2484], ["H", "2i", 0.0547, 0.683, 0.4939], ["H", "2i", 0.0303, 0.9432, 0.2092], ["H", "2i", 0.091, 0.4022, 0.3512], ["H", "2i", 0.1193, 0.8076, 0.8445], ["H", "2i", 0.192, 0.08, 0.6794], ["H", "2i", 0.2942, 0.0203, 0.8692], ["H", "2i", 0.2412, 0.575, 0.67], ["H", "2i", 0.2947, 0.3671, 0.956], ["H", "2i", 0.2918, 0.6745, 0.307], ["H", "2i", 0.3516, 0.3929, 0.0679], ["H", "2i", 0.3989, 0.8043, 0.747], ["H", "2i", 0.3973, 0.7961, 0.5816], ["H", "2i", 0.454, 0.1142, 0.5688], ["H", "2i", 0.4502, 0.6611, 0.2133], ["S", "2i", 0.3345, 0.8914, 0.0928]], "relaxed_in": "r²SCAN+rVV10", "starting_structure": "a measured one from the Crystallography Open Database"}, "values": {"band_gap_eV": 3.48, "gap_type": "indirect", "valence_top_at": "zone-boundary point k = (0.5, 0, 0)", "conduction_bottom_at": "Γ", "least_direct_gap_eV": 3.51, "least_direct_gap_at": "Γ", "band_gap_with_spin_orbit_eV": 3.48}, "ground_state": {"method": "r²SCAN+rVV10", "program": "dft", "energy_above_hull_meV_per_atom": 175, "band_gap_eV": 2.74, "magnetic_order": "none"}, "notes_on_the_results": {"notes": ["Spin–orbit coupling doesn't change the gap in r²SCAN on this structure, and so is taken not to change HSE06's."]}, "run_times": {"this_property": ["HSE06 single point with band energies (68 atoms, 18 k-points, bands at 10 k-points): 55 s on 32 vCPUs (AMD EPYC).", "r²SCAN single point, 2 runs (68 atoms): 12 s (18 k-points) and 28 s (80 k-points) on 16 vCPUs (AMD EPYC).", "r²SCAN single point with band energies, 2 runs (68 atoms, 18 k-points): 26 s (bands at 61 k-points) and 30 s (bands at 78 k-points) on 16 vCPUs (AMD EPYC).", "r²SCAN+SOC single point with band energies (68 atoms, 18 k-points, with a search for the band edges over many further k-points): 37 s on 16 vCPUs (AMD EPYC).", "Together these used 65 vCPU-minutes.", "Of these, the runs added for a study of the band edges with spin–orbit coupling (methods run: r²SCAN, r²SCAN+SOC) used 35 vCPU-minutes.", "A calculation may also rest on runs that weren't added for it."]}}